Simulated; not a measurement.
{"formula": "PdSi4P4", "space_group": "P1", "property": "relaxed structure and formation energy", "method": {"name": "r²SCAN", "program": "dft", "known_error": "On compounds other than oxides and halides in our tests, it missed measured formation enthalpies by 0.06 eV per atom and volumes by 1.6% on average. Its competing phases and elements may have used any of our builds. Put on one zero, their energies agreed within 0.13 meV per atom in nine of ten, but about one magnetic run in fifty ended in another state."}, "notes": ["A learned potential took the relaxation's first steps, and DFT finished it. No distortion of lower symmetry was looked for, except any that an order of spins or orbitals brings, so the crystal may be unstable against one.", "The hull is built from a list of measured and predicted phases of these elements, in the same method. Most of those were relaxed by a learned potential and then loosely by DFT, which in a few left the potential's cell as it was.", "In our tests the cohesive energies of 22 transition metals missed by 0.4 eV per atom on average, and a compound carries its elements' errors in proportion.", "A label such as Si1 counts that element's sites, in the structure's order.", "The formation energy is relative to fcc Pd (ferromagnetic in r²SCAN, unlike the real metal; the moments lower that metal by about 10 meV per Pd atom), diamond Si and black P (measured enthalpies usually start from red P or else from white P, which lies higher).", "Our list of phases has no other structure of this formula, so none was compared."], "caution": "Some of these results are doubtful; see the notes after them.", "structure": {"cell": {"a": 5.108, "b": 5.97, "c": 6.155, "alpha": 88.27, "beta": 71.89, "gamma": 65.99}, "sites": [["Pd", "1a", 0, 0, 0], ["Si", "1a", 0.2781, 0.3645, 0.3948], ["Si", "1a", 0.4258, 0.6277, 0.8343], ["Si", "1a", 0.7023, 0.7688, 0.2094], ["Si", "1a", 0.8935, 0.0024, 0.6531], ["P", "1a", 0.2005, 0.036, 0.3043], ["P", "1a", 0.4102, 0.2887, 0.7112], ["P", "1a", 0.6371, 0.4297, 0.1046], ["P", "1a", 0.8118, 0.6793, 0.5453]], "relaxed_in": "r²SCAN", "before_relaxation": {"source": "a calculated one from the Alexandria database", "space_group": "P1", "cell": {"a": 5.126, "b": 5.992, "c": 6.185, "alpha": 88.23, "beta": 71.62, "gamma": 66.13}, "sites": [["Pd", "1a", 0, 0, 0], ["Si", "1a", 0.2768, 0.3623, 0.3959], ["Si", "1a", 0.4241, 0.6233, 0.8356], ["Si", "1a", 0.7029, 0.7679, 0.2082], ["Si", "1a", 0.8895, 0.0007, 0.6536], ["P", "1a", 0.1985, 0.0337, 0.3045], ["P", "1a", 0.4026, 0.2842, 0.7159], ["P", "1a", 0.6368, 0.428, 0.1047], ["P", "1a", 0.8094, 0.6767, 0.5454]]}}, "values": {"formation_energy_eV_per_atom": -0.222, "energy_above_hull_meV_per_atom": 47, "cohesive_energy_eV_per_atom": 4.26, "band_gap_eV": 0.0, "states_at_fermi_level_per_eV_per_atom": 0.04, "unenhanced_sommerfeld_coefficient_mJ_per_K2_per_mol_of_atoms": 0.1, "density_g_per_cm3": 3.51, "volume_Å3_per_atom": 17.99, "magnetic_order": "none", "dimensions_of_bonding": 3, "is_polar": true, "nearest_neighbours_Å": {"Si–P": 2.22, "Pd–Si": 2.35}, "neighbours": {"Pd": "3 Si (1 at 2.35, 1 at 2.36 and 1 at 2.50 Å) and 3 P (1 at 2.43, 1 at 2.45 and 1 at 3.31 Å) [4 more P at 3.76 to 3.87 Å]", "Si1": "4 P (1 at 2.23, 2 at 2.27 and 1 at 2.28 Å) [SiP₄ tetrahedron, angles 100 to 119°]", "Si2, Si3 and Si4": "3 P at 2.22 to 2.33 Å and 1 Pd at 2.35 to 2.50 Å [SiP₃, with angles of 92 to 109°]", "P1 and P3": "3 Si at 2.27 to 2.32 Å and 1 Pd at 2.43 to 2.45 Å", "P2": "3 Si (1 at 2.22, 1 at 2.23 and 1 at 2.28 Å) and 1 Pd at 3.31 Å", "P4": "4 Si at 2.27 to 2.33 Å"}, "shortest_distances_of_other_pairs_Å": {"Si–Si": 3.23}, "lowest_mixture_of_other_formulas": [{"formula": "SiP", "space_group": "Cmc2_1", "share_of_atoms": 0.8, "formation_energy_eV_per_atom": -0.182, "structure_is_from": "the Materials Project"}, {"formula": "Pd2Si", "space_group": "P-62m", "share_of_atoms": 0.133, "formation_energy_eV_per_atom": -0.683, "structure_is_from": "the Materials Project"}, {"formula": "PdP2", "space_group": "C2/c", "share_of_atoms": 0.067, "formation_energy_eV_per_atom": -0.497, "structure_is_from": "the Materials Project"}], "energy_above_that_mixture_meV_per_atom": 47}, "notes_on_the_results": {"notes": ["The states at the Fermi level are averaged over about 0.1 eV. Its bands overlap so little that this average may be what gives it most of them, so they and the Sommerfeld coefficient are only rough.", "Through its 3 P, Pd shares corners with 9 Si. Through its 4 P, Si1 shares corners with 3 Pd and 9 Si (Si–P–Si 94 to 122°). Through their 3 P, Si2 to Si4 each share corners with 2 Pd and 7 Si (Si–P–Si 93 to 122°).", "No moments survive from a start with parallel spins.", "It has no gap, as the valence and conduction bands overlap, by at least 0.03 eV.", "Its bands, in r²SCAN, touch or overlap only slightly, and that functional can close a real gap."]}, "run_times": {"relaxation_and_ground_state": ["The learned potential PET-MAD, first guess at the structure, which DFT may not use (9 atoms): 10 s on 4 vCPUs (AMD EPYC).", "r²SCAN single point, 2 runs (9 atoms): 18 s (210 k-points, light settings) and 20 s (75 k-points, spin-polarised) on 4 vCPUs (AMD EPYC).", "r²SCAN single point, 3 runs (9 atoms): from 12 s (210 k-points, spin-polarised, light settings) to 18 s (560 k-points) on 16 vCPUs (AMD EPYC), summing to 43 s.", "r²SCAN relaxation (9 atoms, 280 k-points, 6 steps): 15 s on 16 vCPUs (AMD EPYC).", "r²SCAN single point with band energies, 3 runs (9 atoms, 288 k-points): from 10 s (bands at 61 k-points) to 25 s (bands at 744 k-points) on 16 vCPUs (AMD EPYC), summing to 47 s.", "Together these used 31 vCPU-minutes."]}}